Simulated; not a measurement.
{"formula": "BaEuZr2O6", "space_group": "P4/mmm", "property": "magnetic ground state among collinear orders", "method": {"name": "r²SCAN", "program": "dft", "known_error": "On compounds whose moments are Eu's in our tests, it told rightly whether a magnet has a net moment or is an antiferromagnet in 40 of 65, gave a net moment to 25 of the 51 antiferromagnets, and gave moments to all 6 that have no magnetic order. Its competing phases and elements may have used any of our builds. Put on one zero, their energies agreed within 0.13 meV per atom in nine of ten, but about one magnetic run in fifty ended in another state."}, "notes": ["The moments are spins alone, and a site's is that within a sphere whose radius is about 0.4 of its atom's shortest bond.", "r²SCAN can make the volume of a compound of divalent Eu 5% too small.", "r²SCAN puts europium's filled 4f states too high, so the real gap may be much wider than r²SCAN's."], "caution": "Some of these results are doubtful; see the notes after them.", "values": {"magnetic_order": "ferromagnetic", "kind_of_order_is_decided_in_this_method": false, "net_moment_μB_per_formula_unit": 7.0, "magnetisation_T": 0.56, "site_moments_μB": {"Eu": 6.87}, "list_of_orders": [{"order": "spins opposed in none of the Eu–Eu pairs at 4.17 Å, none at 5.90 Å and all at 8.35 Å", "energy_meV_per_magnetic_atom": 0.0}, {"order": "parallel spins", "energy_meV_per_magnetic_atom": 0}, {"order": "spins opposed in none of the Eu–Eu pairs at 4.17 Å, none at 5.90 Å and half at 8.35 Å", "energy_meV_per_magnetic_atom": 0.0}, {"order": "spins opposed in all of the Eu–Eu pairs at 4.17 Å, none at 5.90 Å and all at 8.35 Å", "energy_meV_per_magnetic_atom": 1.1}, {"order": "spins opposed in half of the Eu–Eu pairs at 4.17 Å, all at 5.90 Å and none at 8.35 Å", "energy_meV_per_magnetic_atom": 1.8}]}, "structure": {"cell": {"a": 4.173, "c": 8.346}, "sites": [["Ba", "1a", 0, 0, 0], ["Eu", "1b", 0, 0, 0.5], ["Zr", "2h", 0.5, 0.5, 0.2538], ["O", "1c", 0.5, 0.5, 0], ["O", "1d", 0.5, 0.5, 0.5], ["O", "4i", 0, 0.5, 0.2577]], "relaxed_in": "r²SCAN", "starting_structure": "a calculated one from the Materials Project"}, "ground_state": {"method": "r²SCAN", "program": "dft", "energy_above_hull_meV_per_atom": 40}, "notes_on_the_results": {"notes": ["By their coarse meshes of k-points, the list's energies can be several meV off.", "Another structure of this formula, one from the Materials Project in space group P4/mmm too but with its atoms arranged differently, lies 7 meV per atom below the crystal.", "The magnetic order is undecided, since the lowest states are too close to rank with confidence. One of them has opposed spins and no net moment, and the values are for another. The pairs that O bridges at over 140° are Eu–O–Eu at 5.90 Å (180°).", "This is the lowest state found from seven collinear starts. The list's distances and energies, per Eu, are from rougher runs with fewer k-points, on the structure relaxed from parallel spins. With the full k-points, and relaxed only where that promised a gain, the best other state lies within 0.1 meV per Eu of it. In the rougher runs, an opposed order at +1.1 meV per Eu has a gap in r²SCAN that is 0.07 eV wider than parallel spins'. The list leaves out further states, from +1.2 up."]}}